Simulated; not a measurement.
{"formula": "BaSr2NbO5", "space_group": "Immm", "property": "a calculation that gave no result", "of": {"calculation": "magnetocrystalline anisotropy", "settings": {"functional": "r2SCAN", "self-consistent": false}}, "method": {"name": "magnetocrystalline anisotropy, for the crystal as relaxed in r²SCAN", "program": "dft"}, "notes": ["The remaining notes are on the crystal's structure and ground state.", "Without a U, r²SCAN can turn an insulating oxide or halide with moments into a metal.", "r²SCAN can give a metal moments that are too large, or that the real one lacks, and can choose the wrong order."], "caution": "The crystal's structure or ground state is in some doubt; see the notes after the results.", "structure": {"cell": {"a": 3.997, "b": 6.041, "c": 11.879}, "sites": [["Ba", "2a", 0, 0, 0], ["Sr", "4j", 0.5, 0, 0.2844], ["Nb", "2c", 0.5, 0.5, 0], ["O", "2d", 0.5, 0, 0.5], ["O", "8l", 0, 0.2348, 0.3732]], "relaxed_in": "r²SCAN", "starting_structure": "a calculated one from the Alexandria database"}, "ground_state": {"method": "r²SCAN", "program": "dft", "energy_above_hull_meV_per_atom": 63, "magnetic_order": "antiferromagnetic", "kind_of_order_is_decided_in_this_method": false}, "notes_on_the_results": {"notes": ["The anisotropy is not settled, since the spins' response to spin–orbit coupling could not be solved.", "The remaining notes are on the crystal's structure and ground state.", "The magnetic order is undecided, since the lowest states are too close to rank with confidence."]}, "run_times": {"this_calculation": ["r²SCAN single point with force-theorem magnetic anisotropy, stopped by an error (18 atoms, 144 k-points, spin-polarised): 1.9 min on 16 vCPUs (Intel Xeon)."]}}